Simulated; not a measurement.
{"material": "amorphous LaYO₃ on GaN", "family": "amorphous insulators on GaN and silicon carbide", "design": {"channel": "GaN", "host": "Y", "guest": "La", "share": 0.5, "nitrogen": 0}, "what": "one periodic stack of amorphous LaYO₃ and GaN(0001), with two interfaces", "formula": "Ga120La20Y20H18N120O69", "method": "Quenched from the melt with the learned potential PET-MAD, and partly relaxed in r²SCAN with the channel's inner planes held. The barriers use this stack's line-up, HSE06 edges for the channel, and dielectric-dependent PBE0 edges for the vibrating glass. The channel is two mirrored halves, whose backs are capped with hydrogen and face each other across a gap.", "check_against_measurements": {"summary": "Barriers for holes were compared with 18 photoemission values from three groups, mostly of simple oxides on GaN. A change of insulator within one group's values was 0.63 eV off, against 1.03 eV for predicting no change, but among the metal oxides alone it was hardly better than predicting no change. Barriers for electrons failed the same check (1.6 eV off, no better than no change), and oxynitrides, the interface's own dipole and the other properties are unchecked.", "properties": {"barrier for holes": {"bar": "missed, with an error in a change of 0.63 eV, where 0.5 was allowed and predicting no change gives 1.03", "least_change_taken_as_resolved": "0.65 eV"}}, "failed": {"barrier for electrons": "an error in a change of 1.63 eV, against a bar of 0.50 and 1.60 for predicting no change"}}, "caveats": ["The hybrid's gaps of these glasses can miss those of real films by about 2 eV either way. Silica's is 9.9 eV against a measured 8.9 (Afanas'ev and Stesmans, 2000), and MgO's barriers on GaN are 2.3 eV for holes and 0.1 for electrons, against a measured 1.2 and 2.8 (Supardan and colleagues, 2019)."], "caution": "Some of these results are doubtful; see the notes after them.", "against_photoemission": "This very pair wasn't compared. In the check's La₂O₃ on GaN, the barrier for holes is 0.97 eV below one group's measured value. This design may miss by another amount.", "quench_ps": 13.8, "barriers_ev": {"electrons": 1.433, "holes": 0.799}, "r2scan_gap_at_one_k_point_ev": 1.637, "largest_force_left_ev_angstrom": 0.163, "structure_from_learned_potential": {"lattice_angstrom": [[9.567, 5.524, 0.0], [-9.567, 5.524, 0.0], [0.0, 0.0, 47.726]], "sites_fractional": [["Ga", 0.0092, 0.5052, 0.5894], ["Ga", 0.169, 0.8368, 0.5868], ["Ga", 0.9958, 0.991, 0.5895], ["Ga", 0.1623, 0.3286, 0.5896], ["Ga", 0.3344, 0.6635, 0.5765], ["Ga", 0.3316, 0.1661, 0.589], ["Ga", 0.5023, 0.5004, 0.5894], ["Ga", 0.665, 0.8345, 0.5874], ["Ga", 0.4947, 0.9969, 0.5889], ["Ga", 0.6682, 0.3321, 0.5806], ["Ga", 0.8316, 0.6654, 0.5888], ["Ga", 0.8382, 0.17, 0.5889], ["N", 0.1688, 0.6687, 0.5726], ["N", 0.3353, 0.004, 0.5741], ["N", 0.1631, 0.1627, 0.5751], ["N", 0.3328, 0.4938, 0.5747], ["N", 0.4997, 0.8347, 0.5727], ["N", 0.5011, 0.334, 0.5745], ["N", 0.6659, 0.6667, 0.5745], ["N", 0.8336, 0.0008, 0.5751], ["N", 0.6654, 0.1627, 0.5749], ["N", 0.8377, 0.5001, 0.5753], ["N", 0.9981, 0.8277, 0.574], ["N", 0.0015, 0.3368, 0.5746], ["Ga", 0.164, 0.667, 0.5319], ["Ga", 0.3338, 0.0009, 0.5335], ["Ga", 0.1654, 0.1653, 0.5343], ["Ga", 0.3329, 0.4953, 0.5326], ["Ga", 0.503, 0.8365, 0.5319], ["Ga", 0.4981, 0.3329, 0.533], ["Ga", 0.6668, 0.6668, 0.5338], ["Ga", 0.8345, 0.0005, 0.534], ["Ga", 0.6669, 0.1643, 0.5331], ["Ga", 0.836, 0.5023, 0.5332], ["Ga", 0.9995, 0.8333, 0.5335], ["Ga", 0.0004, 0.3338, 0.534], ["N", 0.0, 0.5, 0.5201], ["N", 0.1667, 0.8333, 0.5201], ["N", 0.0, 0.0, 0.5201], ["N", 0.1667, 0.3333, 0.5201], ["N", 0.3333, 0.6667, 0.5201], ["N", 0.3333, 0.1667, 0.5201], ["N", 0.5, 0.5, 0.5201], ["N", 0.6667, 0.8333, 0.5201], ["N", 0.5, 0.0, 0.5201], ["N", 0.6667, 0.3333, 0.5201], ["N", 0.8333, 0.6667, 0.5201], ["N", 0.8333, 0.1667, 0.5201], ["Ga", 0.0, 0.5, 0.479], ["Ga", 0.1667, 0.8333, 0.479], ["Ga", 0.0, 0.0, 0.479], ["Ga", 0.1667, 0.3333, 0.479], ["Ga", 0.3333, 0.6667, 0.479], ["Ga", 0.3333, 0.1667, 0.479], ["Ga", 0.5, 0.5, 0.479], ["Ga", 0.6667, 0.8333, 0.479], ["Ga", 0.5, 0.0, 0.479], ["Ga", 0.6667, 0.3333, 0.479], ["Ga", 0.8333, 0.6667, 0.479], ["Ga", 0.8333, 0.1667, 0.479], ["N", 0.1667, 0.6667, 0.4656], ["N", 0.3333, 1.0, 0.4656], ["N", 0.1667, 0.1667, 0.4656], ["N", 0.3333, 0.5, 0.4656], ["N", 0.5, 0.8333, 0.4656], ["N", 0.5, 0.3333, 0.4656], ["N", 0.6667, 0.6667, 0.4656], ["N", 0.8333, 1.0, 0.4656], ["N", 0.6667, 0.1667, 0.4656], ["N", 0.8333, 0.5, 0.4656], ["N", 0.0, 0.8333, 0.4656], ["N", 1.0, 0.3333, 0.4656], ["Ga", 0.1667, 0.6667, 0.4246], ["Ga", 0.3333, 1.0, 0.4246], ["Ga", 0.1667, 0.1667, 0.4246], ["Ga", 0.3333, 0.5, 0.4246], ["Ga", 0.5, 0.8333, 0.4246], ["Ga", 0.5, 0.3333, 0.4246], ["Ga", 0.6667, 0.6667, 0.4246], ["Ga", 0.8333, 1.0, 0.4246], ["Ga", 0.6667, 0.1667, 0.4246], ["Ga", 0.8333, 0.5, 0.4246], ["Ga", 0.0, 0.8333, 0.4246], ["Ga", 1.0, 0.3333, 0.4246], ["N", 0.0, 0.5, 0.4112], ["N", 0.1667, 0.8333, 0.4112], ["N", 0.0, 0.0, 0.4112], ["N", 0.1667, 0.3333, 0.4112], ["N", 0.3333, 0.6667, 0.4112], ["N", 0.3333, 0.1667, 0.4112], ["N", 0.5, 0.5, 0.4112], ["N", 0.6667, 0.8333, 0.4112], ["N", 0.5, 0.0, 0.4112], ["N", 0.6667, 0.3333, 0.4112], ["N", 0.8333, 0.6667, 0.4112], ["N", 0.8333, 0.1667, 0.4112], ["Ga", 0.0, 0.5, 0.3702], ["Ga", 0.1667, 0.8333, 0.3702], ["Ga", 0.0, 0.0, 0.3702], ["Ga", 0.1667, 0.3333, 0.3702], ["Ga", 0.3333, 0.6667, 0.3702], ["Ga", 0.3333, 0.1667, 0.3702], ["Ga", 0.5, 0.5, 0.3702], ["Ga", 0.6667, 0.8333, 0.3702], ["Ga", 0.5, 0.0, 0.3702], ["Ga", 0.6667, 0.3333, 0.3702], ["Ga", 0.8333, 0.6667, 0.3702], ["Ga", 0.8333, 0.1667, 0.3702], ["N", 0.1667, 0.6667, 0.3568], ["N", 0.3333, 1.0, 0.3568], ["N", 0.1667, 0.1667, 0.3568], ["N", 0.3333, 0.5, 0.3568], ["N", 0.5, 0.8333, 0.3568], ["N", 0.5, 0.3333, 0.3568], ["N", 0.6667, 0.6667, 0.3568], ["N", 0.8333, 1.0, 0.3568], ["N", 0.6667, 0.1667, 0.3568], ["N", 0.8333, 0.5, 0.3568], ["N", 0.0, 0.8333, 0.3568], ["N", 1.0, 0.3333, 0.3568], ["H", 0.3333, 1.0, 0.3354], ["H", 0.1667, 0.1667, 0.3354], ["H", 0.3333, 0.5, 0.3354], ["H", 0.5, 0.8333, 0.3354], ["H", 0.6667, 0.6667, 0.3354], ["H", 0.6667, 0.1667, 0.3354], ["H", 0.8333, 0.5, 0.3354], ["H", 0.0, 0.8333, 0.3354], ["H", 1.0, 0.3333, 0.3354], ["Ga", 0.0134, 0.507, 0.0002], ["Ga", 0.1718, 0.8362, 0.0007], ["Ga", 0.9956, 0.006, 0.9977], ["Ga", 0.169, 0.3322, 0.017], ["Ga", 0.3367, 0.663, 0.9995], ["Ga", 0.329, 0.1635, 0.9984], ["Ga", 0.4955, 0.4907, 0.998], ["Ga", 0.6652, 0.8226, 0.9974], ["Ga", 0.5053, 0.9982, 0.9978], ["Ga", 0.6695, 0.3381, 0.9985], ["Ga", 0.8439, 0.6706, 0.9974], ["Ga", 0.8421, 0.1782, 0.0006], ["N", 0.1754, 0.6721, 0.0144], ["N", 0.3402, 0.0027, 0.0127], ["N", 0.1645, 0.162, 0.0148], ["N", 0.3383, 0.5, 0.0153], ["N", 0.5033, 0.831, 0.0122], ["N", 0.4979, 0.3282, 0.0129], ["N", 0.6681, 0.6587, 0.0119], ["N", 0.828, 0.9997, 0.0122], ["N", 0.669, 0.1695, 0.0122], ["N", 0.8414, 0.5026, 0.0122], ["N", 0.0039, 0.8412, 0.0123], ["N", 0.0042, 0.3391, 0.0166], ["Ga", 0.1679, 0.6675, 0.0546], ["Ga", 0.3352, 0.0002, 0.0537], ["Ga", 0.1664, 0.159, 0.0561], ["Ga", 0.3406, 0.5067, 0.0563], ["Ga", 0.5016, 0.8343, 0.0535], ["Ga", 0.4999, 0.3327, 0.0536], ["Ga", 0.6676, 0.666, 0.0532], ["Ga", 0.8321, 0.9992, 0.0534], ["Ga", 0.6657, 0.1669, 0.0535], ["Ga", 0.8338, 0.5007, 0.0535], ["Ga", 0.9999, 0.8335, 0.0535], ["Ga", 0.9948, 0.3339, 0.057], ["N", 0.0, 0.5, 0.0678], ["N", 0.1667, 0.8333, 0.0678], ["N", 0.0, 0.0, 0.0678], ["N", 0.1667, 0.3333, 0.0678], ["N", 0.3333, 0.6667, 0.0678], ["N", 0.3333, 0.1667, 0.0678], ["N", 0.5, 0.5, 0.0678], ["N", 0.6667, 0.8333, 0.0678], ["N", 0.5, 0.0, 0.0678], ["N", 0.6667, 0.3333, 0.0678], ["N", 0.8333, 0.6667, 0.0678], ["N", 0.8333, 0.1667, 0.0678], ["Ga", 0.0, 0.5, 0.1088], ["Ga", 0.1667, 0.8333, 0.1088], ["Ga", 0.0, 0.0, 0.1088], ["Ga", 0.1667, 0.3333, 0.1088], ["Ga", 0.3333, 0.6667, 0.1088], ["Ga", 0.3333, 0.1667, 0.1088], ["Ga", 0.5, 0.5, 0.1088], ["Ga", 0.6667, 0.8333, 0.1088], ["Ga", 0.5, 0.0, 0.1088], ["Ga", 0.6667, 0.3333, 0.1088], ["Ga", 0.8333, 0.6667, 0.1088], ["Ga", 0.8333, 0.1667, 0.1088], ["N", 0.1667, 0.6667, 0.1222], ["N", 0.3333, 1.0, 0.1222], ["N", 0.1667, 0.1667, 0.1222], ["N", 0.3333, 0.5, 0.1222], ["N", 0.5, 0.8333, 0.1222], ["N", 0.5, 0.3333, 0.1222], ["N", 0.6667, 0.6667, 0.1222], ["N", 0.8333, 1.0, 0.1222], ["N", 0.6667, 0.1667, 0.1222], ["N", 0.8333, 0.5, 0.1222], ["N", 0.0, 0.8333, 0.1222], ["N", 1.0, 0.3333, 0.1222], ["Ga", 0.1667, 0.6667, 0.1633], ["Ga", 0.3333, 1.0, 0.1633], ["Ga", 0.1667, 0.1667, 0.1633], ["Ga", 0.3333, 0.5, 0.1633], ["Ga", 0.5, 0.8333, 0.1633], ["Ga", 0.5, 0.3333, 0.1633], ["Ga", 0.6667, 0.6667, 0.1633], ["Ga", 0.8333, 1.0, 0.1633], ["Ga", 0.6667, 0.1667, 0.1633], ["Ga", 0.8333, 0.5, 0.1633], ["Ga", 0.0, 0.8333, 0.1633], ["Ga", 1.0, 0.3333, 0.1633], ["N", 0.0, 0.5, 0.1767], ["N", 0.1667, 0.8333, 0.1767], ["N", 0.0, 0.0, 0.1767], ["N", 0.1667, 0.3333, 0.1767], ["N", 0.3333, 0.6667, 0.1767], ["N", 0.3333, 0.1667, 0.1767], ["N", 0.5, 0.5, 0.1767], ["N", 0.6667, 0.8333, 0.1767], ["N", 0.5, 0.0, 0.1767], ["N", 0.6667, 0.3333, 0.1767], ["N", 0.8333, 0.6667, 0.1767], ["N", 0.8333, 0.1667, 0.1767], ["Ga", 0.0, 0.5, 0.2177], ["Ga", 0.1667, 0.8333, 0.2177], ["Ga", 0.0, 0.0, 0.2177], ["Ga", 0.1667, 0.3333, 0.2177], ["Ga", 0.3333, 0.6667, 0.2177], ["Ga", 0.3333, 0.1667, 0.2177], ["Ga", 0.5, 0.5, 0.2177], ["Ga", 0.6667, 0.8333, 0.2177], ["Ga", 0.5, 0.0, 0.2177], ["Ga", 0.6667, 0.3333, 0.2177], ["Ga", 0.8333, 0.6667, 0.2177], ["Ga", 0.8333, 0.1667, 0.2177], ["N", 0.1667, 0.6667, 0.2311], ["N", 0.3333, 1.0, 0.2311], ["N", 0.1667, 0.1667, 0.2311], ["N", 0.3333, 0.5, 0.2311], ["N", 0.5, 0.8333, 0.2311], ["N", 0.5, 0.3333, 0.2311], ["N", 0.6667, 0.6667, 0.2311], ["N", 0.8333, 1.0, 0.2311], ["N", 0.6667, 0.1667, 0.2311], ["N", 0.8333, 0.5, 0.2311], ["N", 0.0, 0.8333, 0.2311], ["N", 1.0, 0.3333, 0.2311], ["H", 0.3333, 1.0, 0.2525], ["H", 0.1667, 0.1667, 0.2525], ["H", 0.3333, 0.5, 0.2525], ["H", 0.5, 0.8333, 0.2525], ["H", 0.6667, 0.6667, 0.2525], ["H", 0.6667, 0.1667, 0.2525], ["H", 0.8333, 0.5, 0.2525], ["H", 0.0, 0.8333, 0.2525], ["H", 1.0, 0.3333, 0.2525], ["Y", 0.1814, 0.6419, 0.7101], ["O", 0.5384, 0.2196, 0.8879], ["O", 0.8368, 0.1857, 0.6269], ["Y", 0.5044, 0.3533, 0.7494], ["O", 0.6943, 0.2035, 0.7873], ["O", 0.9908, 0.9593, 0.6273], ["O", 0.6241, 0.2392, 0.6639], ["O", 0.4649, 0.4627, 0.9599], ["O", 0.588, 0.5273, 0.6852], ["O", 0.8822, 0.6545, 0.7834], ["Y", 0.3512, 0.4805, 0.8885], ["La", 0.1114, 0.8049, 0.7984], ["O", 0.0986, 0.4317, 0.7324], ["O", 0.0028, 0.4658, 0.791], ["Y", 0.7617, 0.4447, 0.8061], ["O", 0.3751, 0.3262, 0.8669], ["La", 0.7116, 0.7363, 0.79], ["La", 0.0114, 0.7461, 0.6563], ["O", 0.0582, 0.545, 0.6264], ["O", 0.355, 0.1749, 0.7712], ["O", 0.2509, 0.8176, 0.68], ["O", 0.1433, 0.3171, 0.6274], ["La", 0.6899, 0.13, 0.8694], ["O", 0.5746, 0.6001, 0.8962], ["Y", 0.1371, 0.1431, 0.6492], ["Y", 0.6652, 0.6843, 0.6504], ["O", 0.3878, 0.7152, 0.7334], ["O", 0.889, 0.2066, 0.8387], ["O", 0.213, 0.3487, 0.8005], ["La", 0.4786, 0.1634, 0.936], ["O", 0.3037, 0.217, 0.6859], ["O", 0.5915, 0.4773, 0.784], ["La", 0.4309, 0.4376, 0.8214], ["O", 0.557, 0.3024, 0.8289], ["O", 0.1173, 0.109, 0.7367], ["Y", 0.4953, 0.918, 0.7528], ["O", 0.9699, 0.5639, 0.6904], ["O", 0.3711, 0.8754, 0.7907], ["La", 0.7428, 0.8033, 0.8689], ["O", 0.3817, 0.4505, 0.7371], ["La", 0.7505, 0.0259, 0.9395], ["O", 0.7925, 0.1605, 0.7154], ["Y", 0.4212, 0.7874, 0.8298], ["O", 0.9894, 0.0404, 0.9596], ["Y", 0.3378, 0.0945, 0.8661], ["Y", 0.6336, 0.4326, 0.8713], ["La", 0.2735, 0.7426, 0.9347], ["O", 0.165, 0.3836, 0.9129], ["O", 0.3236, 0.5728, 0.8513], ["Y", 0.9826, 0.6691, 0.8744], ["O", 0.5188, 0.9948, 0.9585], ["O", 0.952, 0.1713, 0.7677], ["La", 0.8787, 0.4331, 0.9336], ["O", 0.8654, 0.6825, 0.9589], ["O", 0.1356, 0.698, 0.8364], ["Y", 0.5394, 0.6548, 0.7145], ["O", 0.0227, 0.1885, 0.6821], ["O", 0.4692, 0.0709, 0.7268], ["O", 0.2352, 0.0402, 0.8201], ["O", 0.4589, 0.0002, 0.8456], ["O", 0.088, 0.6255, 0.9053], ["La", 0.8663, 0.9954, 0.7257], ["La", 0.2547, 0.5345, 0.7711], ["La", 0.0014, 0.3739, 0.6594], ["O", 0.2767, 0.989, 0.9062], ["Y", 0.6539, 0.2312, 0.7073], ["O", 0.8504, 0.4626, 0.849], ["O", 0.1333, 0.7764, 0.7427], ["O", 0.7605, 0.2134, 0.9126], ["O", 0.6677, 0.3562, 0.9599], ["O", 0.9597, 0.8494, 0.8861], ["La", 0.671, 0.0252, 0.6546], ["O", 0.335, 0.1871, 0.6266], ["La", 0.0546, 0.437, 0.8372], ["O", 0.4532, 0.6481, 0.7973], ["La", 0.1671, 0.3577, 0.9559], ["O", 0.2902, 0.145, 0.9606], ["O", 0.3369, 0.6231, 0.9621], ["La", 0.2263, 0.9902, 0.7161], ["O", 0.1814, 0.834, 0.9623], ["Y", 0.8012, 0.0663, 0.8022], ["O", 0.4861, 0.9637, 0.6264], ["O", 0.6861, 0.9276, 0.763], ["La", 0.0702, 0.9197, 0.9342], ["La", 0.3125, 0.7351, 0.6434], ["O", 0.6348, 0.8285, 0.625], ["O", 0.9921, 0.8596, 0.6975], ["Y", 0.8909, 0.3161, 0.7555], ["Y", 0.4878, 0.3294, 0.6574], ["O", 0.7315, 0.7297, 0.738], ["O", 0.6703, 0.7989, 0.9589], ["O", 0.8159, 0.6495, 0.6271], ["O", 0.891, 0.2318, 0.9639], ["Y", 0.1912, 0.3066, 0.7121], ["O", 0.9326, 0.9467, 0.7978], ["O", 0.6874, 0.9444, 0.8932], ["O", 0.1878, 0.8302, 0.6242], ["O", 0.7891, 0.5444, 0.9029], ["Y", 0.6592, 0.6067, 0.9397], ["Y", 0.4587, 0.1104, 0.8045], ["O", 0.7285, 0.3972, 0.7381], ["O", 0.0665, 0.5138, 0.9633], ["O", 0.6485, 0.8303, 0.6842], ["O", 0.6845, 0.6053, 0.8373], ["Y", 0.1334, 0.1336, 0.785], ["La", 0.8857, 0.6489, 0.7305], ["O", 0.2344, 0.5384, 0.6765], ["O", 0.5086, 0.4998, 0.6274], ["O", 0.6533, 0.8845, 0.8298]]}, "structure_after_r2scan": {"lattice_angstrom": [[9.567, 5.524, 0.0], [-9.567, 5.524, 0.0], [0.0, 0.0, 47.726]], "sites_fractional": [["Ga", 0.008, 0.5068, 0.5891], ["Ga", 0.1687, 0.8372, 0.5873], ["Ga", 0.9957, 0.9928, 0.5896], ["Ga", 0.1601, 0.3305, 0.59], ["Ga", 0.334, 0.6655, 0.5777], ["Ga", 0.3271, 0.1659, 0.59], ["Ga", 0.5002, 0.502, 0.5892], ["Ga", 0.6685, 0.8379, 0.5873], ["Ga", 0.4934, 0.9966, 0.5895], ["Ga", 0.6667, 0.3321, 0.5819], ["Ga", 0.8289, 0.6655, 0.5891], ["Ga", 0.8367, 0.1713, 0.5892], ["N", 0.1689, 0.6703, 0.5726], ["N", 0.3346, 0.0055, 0.5745], ["N", 0.1616, 0.165, 0.5751], ["N", 0.3307, 0.4952, 0.5746], ["N", 0.5004, 0.8352, 0.5731], ["N", 0.4991, 0.3339, 0.5753], ["N", 0.6647, 0.6674, 0.5743], ["N", 0.8355, 0.0045, 0.5747], ["N", 0.6634, 0.1627, 0.575], ["N", 0.8355, 0.5004, 0.5753], ["N", 0.9972, 0.8283, 0.5744], ["N", 0.9997, 0.3381, 0.5745], ["Ga", 0.1644, 0.6673, 0.5321], ["Ga", 0.3338, 0.0014, 0.534], ["Ga", 0.1652, 0.1657, 0.5345], ["Ga", 0.3325, 0.4958, 0.5329], ["Ga", 0.5028, 0.8363, 0.5323], ["Ga", 0.4979, 0.3327, 0.5336], ["Ga", 0.6668, 0.6669, 0.5338], ["Ga", 0.835, 0.0013, 0.5341], ["Ga", 0.6666, 0.1645, 0.5335], ["Ga", 0.8354, 0.502, 0.5335], ["Ga", 0.9993, 0.8333, 0.5339], ["Ga", 0.0002, 0.3338, 0.5341], ["N", 0.0, 0.5, 0.5201], ["N", 0.1667, 0.8333, 0.5201], ["N", 0.0, 0.0, 0.5201], ["N", 0.1667, 0.3333, 0.5201], ["N", 0.3333, 0.6667, 0.5201], ["N", 0.3333, 0.1667, 0.5201], ["N", 0.5, 0.5, 0.5201], ["N", 0.6667, 0.8333, 0.5201], ["N", 0.5, 0.0, 0.5201], ["N", 0.6667, 0.3333, 0.5201], ["N", 0.8333, 0.6667, 0.5201], ["N", 0.8333, 0.1667, 0.5201], ["Ga", 0.0, 0.5, 0.479], ["Ga", 0.1667, 0.8333, 0.479], ["Ga", 0.0, 0.0, 0.479], ["Ga", 0.1667, 0.3333, 0.479], ["Ga", 0.3333, 0.6667, 0.479], ["Ga", 0.3333, 0.1667, 0.479], ["Ga", 0.5, 0.5, 0.479], ["Ga", 0.6667, 0.8333, 0.479], ["Ga", 0.5, 0.0, 0.479], ["Ga", 0.6667, 0.3333, 0.479], ["Ga", 0.8333, 0.6667, 0.479], ["Ga", 0.8333, 0.1667, 0.479], ["N", 0.1667, 0.6667, 0.4656], ["N", 0.3333, 1.0, 0.4656], ["N", 0.1667, 0.1667, 0.4656], ["N", 0.3333, 0.5, 0.4656], ["N", 0.5, 0.8333, 0.4656], ["N", 0.5, 0.3333, 0.4656], ["N", 0.6667, 0.6667, 0.4656], ["N", 0.8333, 1.0, 0.4656], ["N", 0.6667, 0.1667, 0.4656], ["N", 0.8333, 0.5, 0.4656], ["N", 0.0, 0.8333, 0.4656], ["N", 1.0, 0.3333, 0.4656], ["Ga", 0.1667, 0.6667, 0.4246], ["Ga", 0.3333, 1.0, 0.4246], ["Ga", 0.1667, 0.1667, 0.4246], ["Ga", 0.3333, 0.5, 0.4246], ["Ga", 0.5, 0.8333, 0.4246], ["Ga", 0.5, 0.3333, 0.4246], ["Ga", 0.6667, 0.6667, 0.4246], ["Ga", 0.8333, 1.0, 0.4246], ["Ga", 0.6667, 0.1667, 0.4246], ["Ga", 0.8333, 0.5, 0.4246], ["Ga", 0.0, 0.8333, 0.4246], ["Ga", 1.0, 0.3333, 0.4246], ["N", 0.0, 0.5, 0.4112], ["N", 0.1667, 0.8333, 0.4112], ["N", 0.0, 0.0, 0.4112], ["N", 0.1667, 0.3333, 0.4112], ["N", 0.3333, 0.6667, 0.4112], ["N", 0.3333, 0.1667, 0.4112], ["N", 0.5, 0.5, 0.4112], ["N", 0.6667, 0.8333, 0.4112], ["N", 0.5, 0.0, 0.4112], ["N", 0.6667, 0.3333, 0.4112], ["N", 0.8333, 0.6667, 0.4112], ["N", 0.8333, 0.1667, 0.4112], ["Ga", 0.0, 0.5, 0.3702], ["Ga", 0.1667, 0.8333, 0.3702], ["Ga", 0.0, 0.0, 0.3702], ["Ga", 0.1667, 0.3333, 0.3702], ["Ga", 0.3333, 0.6667, 0.3702], ["Ga", 0.3333, 0.1667, 0.3702], ["Ga", 0.5, 0.5, 0.3702], ["Ga", 0.6667, 0.8333, 0.3702], ["Ga", 0.5, 0.0, 0.3702], ["Ga", 0.6667, 0.3333, 0.3702], ["Ga", 0.8333, 0.6667, 0.3702], ["Ga", 0.8333, 0.1667, 0.3702], ["N", 0.1667, 0.6667, 0.3568], ["N", 0.3333, 1.0, 0.3568], ["N", 0.1667, 0.1667, 0.3568], ["N", 0.3333, 0.5, 0.3568], ["N", 0.5, 0.8333, 0.3568], ["N", 0.5, 0.3333, 0.3568], ["N", 0.6667, 0.6667, 0.3568], ["N", 0.8333, 1.0, 0.3568], ["N", 0.6667, 0.1667, 0.3568], ["N", 0.8333, 0.5, 0.3568], ["N", 0.0, 0.8333, 0.3568], ["N", 1.0, 0.3333, 0.3568], ["H", 0.3333, 1.0, 0.3354], ["H", 0.1667, 0.1667, 0.3354], ["H", 0.3333, 0.5, 0.3354], ["H", 0.5, 0.8333, 0.3354], ["H", 0.6667, 0.6667, 0.3354], ["H", 0.6667, 0.1667, 0.3354], ["H", 0.8333, 0.5, 0.3354], ["H", 0.0, 0.8333, 0.3354], ["H", 1.0, 0.3333, 0.3354], ["Ga", 0.0104, 0.5076, 0.0], ["Ga", 0.1728, 0.8375, 0.9999], ["Ga", 0.9961, 0.0064, 0.9974], ["Ga", 0.171, 0.334, 0.0162], ["Ga", 0.3355, 0.6615, 0.9998], ["Ga", 0.3299, 0.1673, 0.9992], ["Ga", 0.4992, 0.493, 0.9983], ["Ga", 0.6661, 0.8258, 0.9977], ["Ga", 0.5046, 0.9978, 0.998], ["Ga", 0.6651, 0.3321, 0.9991], ["Ga", 0.8387, 0.6679, 0.9975], ["Ga", 0.8404, 0.1758, 0.0004], ["N", 0.1737, 0.6719, 0.0141], ["N", 0.3401, 0.0041, 0.0127], ["N", 0.1633, 0.1623, 0.0151], ["N", 0.3403, 0.5003, 0.0157], ["N", 0.502, 0.8303, 0.0124], ["N", 0.4986, 0.3299, 0.0137], ["N", 0.6684, 0.662, 0.0124], ["N", 0.8294, 0.0004, 0.0125], ["N", 0.6692, 0.1669, 0.013], ["N", 0.8378, 0.5003, 0.0122], ["N", 0.0031, 0.8398, 0.0117], ["N", 0.005, 0.3395, 0.0158], ["Ga", 0.1678, 0.6679, 0.0543], ["Ga", 0.3351, 0.0003, 0.0535], ["Ga", 0.1661, 0.1596, 0.056], ["Ga", 0.3404, 0.5063, 0.0562], ["Ga", 0.5015, 0.8343, 0.0533], ["Ga", 0.5001, 0.3332, 0.0538], ["Ga", 0.6677, 0.6665, 0.0532], ["Ga", 0.8322, 0.9991, 0.0533], ["Ga", 0.6657, 0.1664, 0.0536], ["Ga", 0.8331, 0.5004, 0.0533], ["Ga", 0.9999, 0.8335, 0.053], ["Ga", 0.9951, 0.334, 0.0564], ["N", 0.0, 0.5, 0.0678], ["N", 0.1667, 0.8333, 0.0678], ["N", 0.0, 0.0, 0.0678], ["N", 0.1667, 0.3333, 0.0678], ["N", 0.3333, 0.6667, 0.0678], ["N", 0.3333, 0.1667, 0.0678], ["N", 0.5, 0.5, 0.0678], ["N", 0.6667, 0.8333, 0.0678], ["N", 0.5, 0.0, 0.0678], ["N", 0.6667, 0.3333, 0.0678], ["N", 0.8333, 0.6667, 0.0678], ["N", 0.8333, 0.1667, 0.0678], ["Ga", 0.0, 0.5, 0.1088], ["Ga", 0.1667, 0.8333, 0.1088], ["Ga", 0.0, 0.0, 0.1088], ["Ga", 0.1667, 0.3333, 0.1088], ["Ga", 0.3333, 0.6667, 0.1088], ["Ga", 0.3333, 0.1667, 0.1088], ["Ga", 0.5, 0.5, 0.1088], ["Ga", 0.6667, 0.8333, 0.1088], ["Ga", 0.5, 0.0, 0.1088], ["Ga", 0.6667, 0.3333, 0.1088], ["Ga", 0.8333, 0.6667, 0.1088], ["Ga", 0.8333, 0.1667, 0.1088], ["N", 0.1667, 0.6667, 0.1222], ["N", 0.3333, 1.0, 0.1222], ["N", 0.1667, 0.1667, 0.1222], ["N", 0.3333, 0.5, 0.1222], ["N", 0.5, 0.8333, 0.1222], ["N", 0.5, 0.3333, 0.1222], ["N", 0.6667, 0.6667, 0.1222], ["N", 0.8333, 1.0, 0.1222], ["N", 0.6667, 0.1667, 0.1222], ["N", 0.8333, 0.5, 0.1222], ["N", 0.0, 0.8333, 0.1222], ["N", 1.0, 0.3333, 0.1222], ["Ga", 0.1667, 0.6667, 0.1633], ["Ga", 0.3333, 1.0, 0.1633], ["Ga", 0.1667, 0.1667, 0.1633], ["Ga", 0.3333, 0.5, 0.1633], ["Ga", 0.5, 0.8333, 0.1633], ["Ga", 0.5, 0.3333, 0.1633], ["Ga", 0.6667, 0.6667, 0.1633], ["Ga", 0.8333, 1.0, 0.1633], ["Ga", 0.6667, 0.1667, 0.1633], ["Ga", 0.8333, 0.5, 0.1633], ["Ga", 0.0, 0.8333, 0.1633], ["Ga", 1.0, 0.3333, 0.1633], ["N", 0.0, 0.5, 0.1767], ["N", 0.1667, 0.8333, 0.1767], ["N", 0.0, 0.0, 0.1767], ["N", 0.1667, 0.3333, 0.1767], ["N", 0.3333, 0.6667, 0.1767], ["N", 0.3333, 0.1667, 0.1767], ["N", 0.5, 0.5, 0.1767], ["N", 0.6667, 0.8333, 0.1767], ["N", 0.5, 0.0, 0.1767], ["N", 0.6667, 0.3333, 0.1767], ["N", 0.8333, 0.6667, 0.1767], ["N", 0.8333, 0.1667, 0.1767], ["Ga", 0.0, 0.5, 0.2177], ["Ga", 0.1667, 0.8333, 0.2177], ["Ga", 0.0, 0.0, 0.2177], ["Ga", 0.1667, 0.3333, 0.2177], ["Ga", 0.3333, 0.6667, 0.2177], ["Ga", 0.3333, 0.1667, 0.2177], ["Ga", 0.5, 0.5, 0.2177], ["Ga", 0.6667, 0.8333, 0.2177], ["Ga", 0.5, 0.0, 0.2177], ["Ga", 0.6667, 0.3333, 0.2177], ["Ga", 0.8333, 0.6667, 0.2177], ["Ga", 0.8333, 0.1667, 0.2177], ["N", 0.1667, 0.6667, 0.2311], ["N", 0.3333, 1.0, 0.2311], ["N", 0.1667, 0.1667, 0.2311], ["N", 0.3333, 0.5, 0.2311], ["N", 0.5, 0.8333, 0.2311], ["N", 0.5, 0.3333, 0.2311], ["N", 0.6667, 0.6667, 0.2311], ["N", 0.8333, 1.0, 0.2311], ["N", 0.6667, 0.1667, 0.2311], ["N", 0.8333, 0.5, 0.2311], ["N", 0.0, 0.8333, 0.2311], ["N", 1.0, 0.3333, 0.2311], ["H", 0.3333, 1.0, 0.2525], ["H", 0.1667, 0.1667, 0.2525], ["H", 0.3333, 0.5, 0.2525], ["H", 0.5, 0.8333, 0.2525], ["H", 0.6667, 0.6667, 0.2525], ["H", 0.6667, 0.1667, 0.2525], ["H", 0.8333, 0.5, 0.2525], ["H", 0.0, 0.8333, 0.2525], ["H", 1.0, 0.3333, 0.2525], ["Y", 0.1637, 0.651, 0.7117], ["O", 0.514, 0.2164, 0.8884], ["O", 0.8322, 0.1926, 0.6269], ["Y", 0.487, 0.3539, 0.7485], ["O", 0.6437, 0.149, 0.7818], ["O", 0.9907, 0.9638, 0.6273], ["O", 0.6073, 0.2462, 0.6629], ["O", 0.4811, 0.4731, 0.9605], ["O", 0.5694, 0.5247, 0.6862], ["O", 0.8671, 0.6682, 0.7803], ["Y", 0.3295, 0.4887, 0.8843], ["La", 0.0878, 0.8204, 0.7976], ["O", 0.0753, 0.4415, 0.7351], ["O", 0.9406, 0.448, 0.7935], ["Y", 0.7595, 0.4813, 0.8104], ["O", 0.355, 0.3298, 0.8641], ["La", 0.6933, 0.7389, 0.7879], ["La", 0.0058, 0.7567, 0.6547], ["O", 0.0541, 0.5521, 0.626], ["O", 0.3462, 0.2257, 0.7794], ["O", 0.2395, 0.8255, 0.6813], ["O", 0.1377, 0.3267, 0.6277], ["La", 0.6765, 0.1466, 0.8678], ["O", 0.5471, 0.6021, 0.8938], ["Y", 0.1173, 0.1501, 0.6504], ["Y", 0.6514, 0.6814, 0.6508], ["O", 0.3745, 0.7332, 0.7342], ["O", 0.8701, 0.2015, 0.8371], ["O", 0.1787, 0.3607, 0.8008], ["La", 0.4529, 0.1457, 0.9361], ["O", 0.2811, 0.2266, 0.6856], ["O", 0.5885, 0.4852, 0.7826], ["La", 0.4037, 0.4151, 0.816], ["O", 0.5485, 0.3041, 0.8283], ["O", 0.1103, 0.1219, 0.737], ["Y", 0.5031, 0.9522, 0.7521], ["O", 0.9599, 0.5697, 0.6884], ["O", 0.3534, 0.8724, 0.7893], ["La", 0.7156, 0.8075, 0.8681], ["O", 0.3631, 0.4581, 0.7384], ["La", 0.7336, 0.026, 0.9374], ["O", 0.7141, 0.1039, 0.7132], ["Y", 0.415, 0.7986, 0.8286], ["O", 0.9915, 0.0408, 0.9595], ["Y", 0.3155, 0.0954, 0.8654], ["Y", 0.6014, 0.4268, 0.8719], ["La", 0.2429, 0.7079, 0.9339], ["O", 0.1638, 0.4281, 0.9134], ["O", 0.293, 0.594, 0.851], ["Y", 0.9344, 0.6589, 0.8745], ["O", 0.5193, 0.995, 0.9592], ["O", 0.9254, 0.1714, 0.7646], ["La", 0.8542, 0.4312, 0.9336], ["O", 0.849, 0.6693, 0.9591], ["O", 0.0593, 0.6832, 0.8344], ["Y", 0.5093, 0.6554, 0.7137], ["O", 0.9967, 0.1969, 0.6832], ["O", 0.4441, 0.1162, 0.731], ["O", 0.215, 0.0435, 0.8203], ["O", 0.4377, 0.0015, 0.8444], ["O", 0.0485, 0.6447, 0.9078], ["La", 0.8517, 0.9995, 0.7272], ["La", 0.2495, 0.5615, 0.7718], ["La", 0.9861, 0.3857, 0.6592], ["O", 0.2457, 0.997, 0.9049], ["Y", 0.6297, 0.2329, 0.7061], ["O", 0.8173, 0.4348, 0.8543], ["O", 0.1079, 0.7842, 0.7405], ["O", 0.7633, 0.2195, 0.9105], ["O", 0.6513, 0.3247, 0.9611], ["O", 0.9103, 0.835, 0.8908], ["La", 0.6697, 0.0249, 0.6556], ["O", 0.3158, 0.1856, 0.6273], ["La", 0.0277, 0.4351, 0.8368], ["O", 0.4394, 0.6387, 0.7983], ["La", 0.143, 0.3435, 0.9542], ["O", 0.291, 0.161, 0.9619], ["O", 0.3214, 0.608, 0.9633], ["La", 0.2037, 0.9965, 0.7138], ["O", 0.1874, 0.8387, 0.9616], ["Y", 0.7813, 0.064, 0.8008], ["O", 0.4844, 0.9596, 0.6267], ["O", 0.6675, 0.9167, 0.7628], ["La", 0.0467, 0.8971, 0.9338], ["La", 0.3116, 0.7407, 0.6468], ["O", 0.6606, 0.8453, 0.6248], ["O", 0.9731, 0.8717, 0.694], ["Y", 0.8655, 0.3244, 0.757], ["Y", 0.4679, 0.3319, 0.6574], ["O", 0.7124, 0.7366, 0.7342], ["O", 0.6717, 0.8092, 0.9592], ["O", 0.806, 0.6476, 0.627], ["O", 0.8884, 0.2266, 0.9635], ["Y", 0.1739, 0.3236, 0.7122], ["O", 0.92, 0.9538, 0.7953], ["O", 0.6507, 0.9427, 0.8918], ["O", 0.1902, 0.8344, 0.6245], ["O", 0.7486, 0.5317, 0.9048], ["Y", 0.651, 0.6196, 0.9373], ["Y", 0.4403, 0.1124, 0.8041], ["O", 0.72, 0.3977, 0.7368], ["O", 0.051, 0.5123, 0.9626], ["O", 0.5788, 0.8015, 0.6785], ["O", 0.7027, 0.6129, 0.8385], ["Y", 0.1111, 0.1488, 0.7841], ["La", 0.8617, 0.6503, 0.7288], ["O", 0.2205, 0.5337, 0.6808], ["O", 0.4973, 0.5043, 0.6272], ["O", 0.6391, 0.883, 0.8274]]}, "definitions": "The barrier for holes is the channel's valence edge less the insulator's, and that for electrons is the insulator's conduction edge less the channel's. By our own rule, the glass's valence edge passes over one filled level for every 20 anions, which in oxides usually puts it 0.2 to 0.7 eV under the highest, and with nitrogen can put it further. Its conduction edge passes over up to as many empty levels that are spread over fewer than ten atoms.", "notes_on_the_results": {"known_limit": "Against 12 measured cases on GaN and SiC, ten of this method's conduction edges were within about 0.8 eV, as often high as low. MgO's was about 3 eV too low, and that of an oxide of Al and Ti 1.5 eV too high. So a change in the barrier for electrons between insulators was no better than predicting none. "}, "run_times": ["r²SCAN and HSE06 on the channel's crystal (4 atoms): 11 s on 16 vCPUs (Intel Xeon).", "melt, quench and vibrations of the glass with PET-MAD, 6 runs (95 atoms): 1,310 to 1,797 s each on 4 vCPUs (AMD EPYC).", "r²SCAN relaxation of the glass in the DFT code, 6 runs (95 atoms): 314 to 618 s each on 16 vCPUs (AMD EPYC, Intel Xeon).", "levels of the glass in the DFT code, once with HSE06 and twice with dielectric-dependent PBE0, 6 runs (95 atoms): 247 to 301 s each on 16 vCPUs (AMD EPYC).", "melt and quench of the insulator on the channel with PET-MAD, 10 runs (277 atoms): 703 to 1,420 s each on 16 vCPUs (AMD EPYC, Intel Xeon).", "r²SCAN relaxation of the stack in the DFT code, 10 runs (367 atoms): 525 to 2,185 s each on 16 vCPUs (AMD EPYC, Intel Xeon)."]}